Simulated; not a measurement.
{"series": "Monolayers of α-In₂Se₃'s type, with X–Al–Te–Al–Te from the bottom", "what_changes": "the element X", "about": "These values are gathered from the members' own records, and the series may have further members that aren't given here. A pair of members is compared in the methods that have both. The methods disagree on it if two put it in opposite orders, each by more than any stated margin, and it's otherwise too close to tell if one is within that margin. Signs are counted likewise. A percentage is null where the mean size is within the margin. Agreement between methods doesn't show that they're right.", "quantities": [{"quantity": "the size of the polarisation, in pC/m", "methods_and_checks": ["Plane-wave PAW DFT in VASP, for free-standing layers with static nuclei, each in its method's own structure. Any values in HSE06 or the RPA are instead single points on the r²SCAN+rVV10 structures. Each layer's type of structure is assumed, and it may never have been made in that form. The cell is hexagonal, with 5 atoms. In the polar form the planes are stacked as AbBcA from the bottom, so that the lower metal is fourfold and the upper one sixfold, and reversal swaps those. The polar shift is the middle anion's height over the metals' mean. A metal counts as sixfold if its second distance to that anion is under 1.38 times its first, unless both metals' are over 1.3 times and they have slid over 0.3 of the lattice constant from the stacking AbCaB. The barrier is the top of the path over the polar form, with that form's lattice held. Polarisations, energies and gaps weren't checked against measurements. r²SCAN+rVV10's polar displacements are 21% off those measured in bulk crystals."], "members": [{"member": "Al₂SeTe₂ (Se–Al–Te–Al–Te from the bottom)", "note": "In r²SCAN+rVV10, r²SCAN, PBEsol and LDA another form lies lower. Its two polarities differ, and r²SCAN+rVV10's barrier back is 78 meV. In r²SCAN+rVV10, r²SCAN, PBEsol and LDA its energies are single points with 18×18 k-points, which is finer than in most cases. In PBEsol, PBEsol with spin–orbit coupling and LDA a gap is under 0.15 eV, or closed. So small a gap is rough, since the k-mesh and the smearing can move it by a few hundredths of an eV or more. Its own record lists a doubt.", "r²SCAN+rVV10": 12.4, "r²SCAN": 12.28, "PBEsol": 10.92, "LDA": 11.12, "HSE06": 12.5}, {"member": "Al₂Te₃", "note": "In PBEsol and LDA its energies are single points with 18×18 k-points, which is finer than in most cases. Its own record lists a doubt.", "r²SCAN+rVV10": 12.67, "r²SCAN": 12.58, "PBEsol": 11.55, "LDA": 11.66, "HSE06": 12.76}], "agreement": {"margin": 0.1, "all methods": {"on_each_member's_sign": {"agree": 2, "disagree": 0}, "on_each_pair's_order": {"agree": 1, "disagree": 0}}, "r²SCAN against r²SCAN+rVV10": {"on_each_member's_sign": {"agree": 2, "disagree": 0}, "on_each_pair's_order": {"agree": 1, "disagree": 0}, "mean_difference": -0.105, "mean_absolute_difference_as_percent_of_the_mean_size": 0.8, "mean_absolute_difference_in_changes_between_members_as_percent_of_their_mean_size": 11.1}, "PBEsol against r²SCAN+rVV10": {"on_each_member's_sign": {"agree": 2, "disagree": 0}, "on_each_pair's_order": {"agree": 1, "disagree": 0}, "mean_difference": -1.3, "mean_absolute_difference_as_percent_of_the_mean_size": 10.4, "mean_absolute_difference_in_changes_between_members_as_percent_of_their_mean_size": 133.3}, "LDA against r²SCAN+rVV10": {"on_each_member's_sign": {"agree": 2, "disagree": 0}, "on_each_pair's_order": {"agree": 1, "disagree": 0}, "mean_difference": -1.15, "mean_absolute_difference_as_percent_of_the_mean_size": 9.1, "mean_absolute_difference_in_changes_between_members_as_percent_of_their_mean_size": 100.0}, "HSE06 against r²SCAN+rVV10": {"on_each_member's_sign": {"agree": 2, "disagree": 0}, "on_each_pair's_order": {"agree": 1, "disagree": 0}, "mean_difference": 0.095, "mean_absolute_difference_as_percent_of_the_mean_size": 0.8, "mean_absolute_difference_in_changes_between_members_as_percent_of_their_mean_size": 3.7}}}, {"quantity": "the barrier to uniform reversal with the lattice held, in meV per cell", "methods_and_checks": ["Plane-wave PAW DFT in VASP, for free-standing layers with static nuclei, each in its method's own structure. Any values in HSE06 or the RPA are instead single points on the r²SCAN+rVV10 structures. Each layer's type of structure is assumed, and it may never have been made in that form. The cell is hexagonal, with 5 atoms. In the polar form the planes are stacked as AbBcA from the bottom, so that the lower metal is fourfold and the upper one sixfold, and reversal swaps those. The polar shift is the middle anion's height over the metals' mean. A metal counts as sixfold if its second distance to that anion is under 1.38 times its first, unless both metals' are over 1.3 times and they have slid over 0.3 of the lattice constant from the stacking AbCaB. The barrier is the top of the path over the polar form, with that form's lattice held. Polarisations, energies and gaps weren't checked against measurements. r²SCAN+rVV10's polar displacements are 21% off those measured in bulk crystals."], "members": [{"member": "Al₂SeTe₂ (Se–Al–Te–Al–Te from the bottom)", "note": "In r²SCAN+rVV10, r²SCAN, PBEsol and LDA another form lies lower. Its two polarities differ, and r²SCAN+rVV10's barrier back is 78 meV. In r²SCAN+rVV10, r²SCAN, PBEsol and LDA its energies are single points with 18×18 k-points, which is finer than in most cases. In PBEsol, PBEsol with spin–orbit coupling and LDA a gap is under 0.15 eV, or closed. So small a gap is rough, since the k-mesh and the smearing can move it by a few hundredths of an eV or more. Its own record lists a doubt.", "r²SCAN+rVV10": 159.71, "r²SCAN": 173.64, "PBEsol": 116.84, "LDA": 118.36, "HSE06": 153.92}, {"member": "Al₂Te₃", "note": "In PBEsol and LDA its energies are single points with 18×18 k-points, which is finer than in most cases. Its own record lists a doubt.", "r²SCAN+rVV10": 141.88, "r²SCAN": 162.19, "PBEsol": 67.45, "LDA": 65.61, "HSE06": 147.05}], "agreement": {"margin": 0.5, "all methods": {"on_each_member's_sign": {"agree": 2, "disagree": 0}, "on_each_pair's_order": {"agree": 1, "disagree": 0}}, "r²SCAN against r²SCAN+rVV10": {"on_each_member's_sign": {"agree": 2, "disagree": 0}, "on_each_pair's_order": {"agree": 1, "disagree": 0}, "mean_difference": 17.1, "mean_absolute_difference_as_percent_of_the_mean_size": 11.4, "mean_absolute_difference_in_changes_between_members_as_percent_of_their_mean_size": 35.8}, "PBEsol against r²SCAN+rVV10": {"on_each_member's_sign": {"agree": 2, "disagree": 0}, "on_each_pair's_order": {"agree": 1, "disagree": 0}, "mean_difference": -58.6, "mean_absolute_difference_as_percent_of_the_mean_size": 38.9, "mean_absolute_difference_in_changes_between_members_as_percent_of_their_mean_size": 177.0}, "LDA against r²SCAN+rVV10": {"on_each_member's_sign": {"agree": 2, "disagree": 0}, "on_each_pair's_order": {"agree": 1, "disagree": 0}, "mean_difference": -58.8, "mean_absolute_difference_as_percent_of_the_mean_size": 39.0, "mean_absolute_difference_in_changes_between_members_as_percent_of_their_mean_size": 195.8}, "HSE06 against r²SCAN+rVV10": {"on_each_member's_sign": {"agree": 2, "disagree": 0}, "on_each_pair's_order": {"agree": 1, "disagree": 0}, "mean_difference": -0.31, "mean_absolute_difference_as_percent_of_the_mean_size": 3.6, "mean_absolute_difference_in_changes_between_members_as_percent_of_their_mean_size": 61.5}}}, {"quantity": "the energy with sixfold metals and the middle anion centred (AbCaB) over the polar form's, on that form's lattice, in meV per cell", "methods_and_checks": ["Plane-wave PAW DFT in VASP, for free-standing layers with static nuclei, each in its method's own structure. Any values in HSE06 or the RPA are instead single points on the r²SCAN+rVV10 structures. Each layer's type of structure is assumed, and it may never have been made in that form. The cell is hexagonal, with 5 atoms. In the polar form the planes are stacked as AbBcA from the bottom, so that the lower metal is fourfold and the upper one sixfold, and reversal swaps those. The polar shift is the middle anion's height over the metals' mean. A metal counts as sixfold if its second distance to that anion is under 1.38 times its first, unless both metals' are over 1.3 times and they have slid over 0.3 of the lattice constant from the stacking AbCaB. The barrier is the top of the path over the polar form, with that form's lattice held. Polarisations, energies and gaps weren't checked against measurements. r²SCAN+rVV10's polar displacements are 21% off those measured in bulk crystals."], "members": [{"member": "Al₂SeTe₂ (Se–Al–Te–Al–Te from the bottom)", "note": "In r²SCAN+rVV10, r²SCAN, PBEsol and LDA another form lies lower. Its two polarities differ, and r²SCAN+rVV10's barrier back is 78 meV. In r²SCAN+rVV10, r²SCAN, PBEsol and LDA its energies are single points with 18×18 k-points, which is finer than in most cases. In PBEsol, PBEsol with spin–orbit coupling and LDA a gap is under 0.15 eV, or closed. So small a gap is rough, since the k-mesh and the smearing can move it by a few hundredths of an eV or more. Its own record lists a doubt.", "r²SCAN+rVV10": 238.16, "r²SCAN": 284.8, "PBEsol": 65.78, "LDA": 61.79, "HSE06": 284.39}, {"member": "Al₂Te₃", "note": "In PBEsol and LDA its energies are single points with 18×18 k-points, which is finer than in most cases. Its own record lists a doubt.", "r²SCAN+rVV10": 333.76, "r²SCAN": 388.75, "PBEsol": 155.52, "LDA": 149.73, "HSE06": 383.88}], "agreement": {"margin": 0.5, "all methods": {"on_each_member's_sign": {"agree": 2, "disagree": 0}, "on_each_pair's_order": {"agree": 1, "disagree": 0}}, "r²SCAN against r²SCAN+rVV10": {"on_each_member's_sign": {"agree": 2, "disagree": 0}, "on_each_pair's_order": {"agree": 1, "disagree": 0}, "mean_difference": 50.8, "mean_absolute_difference_as_percent_of_the_mean_size": 17.8, "mean_absolute_difference_in_changes_between_members_as_percent_of_their_mean_size": 8.7}, "PBEsol against r²SCAN+rVV10": {"on_each_member's_sign": {"agree": 2, "disagree": 0}, "on_each_pair's_order": {"agree": 1, "disagree": 0}, "mean_difference": -175.0, "mean_absolute_difference_as_percent_of_the_mean_size": 61.3, "mean_absolute_difference_in_changes_between_members_as_percent_of_their_mean_size": 6.1}, "LDA against r²SCAN+rVV10": {"on_each_member's_sign": {"agree": 2, "disagree": 0}, "on_each_pair's_order": {"agree": 1, "disagree": 0}, "mean_difference": -180.0, "mean_absolute_difference_as_percent_of_the_mean_size": 63.0, "mean_absolute_difference_in_changes_between_members_as_percent_of_their_mean_size": 8.0}, "HSE06 against r²SCAN+rVV10": {"on_each_member's_sign": {"agree": 2, "disagree": 0}, "on_each_pair's_order": {"agree": 1, "disagree": 0}, "mean_difference": 48.2, "mean_absolute_difference_as_percent_of_the_mean_size": 16.8, "mean_absolute_difference_in_changes_between_members_as_percent_of_their_mean_size": 4.1}}}, {"quantity": "the polar shift, in Å", "methods_and_checks": ["Plane-wave PAW DFT in VASP, for free-standing layers with static nuclei, each in its method's own structure. Any values in HSE06 or the RPA are instead single points on the r²SCAN+rVV10 structures. Each layer's type of structure is assumed, and it may never have been made in that form. The cell is hexagonal, with 5 atoms. In the polar form the planes are stacked as AbBcA from the bottom, so that the lower metal is fourfold and the upper one sixfold, and reversal swaps those. The polar shift is the middle anion's height over the metals' mean. A metal counts as sixfold if its second distance to that anion is under 1.38 times its first, unless both metals' are over 1.3 times and they have slid over 0.3 of the lattice constant from the stacking AbCaB. The barrier is the top of the path over the polar form, with that form's lattice held. Polarisations, energies and gaps weren't checked against measurements. r²SCAN+rVV10's polar displacements are 21% off those measured in bulk crystals."], "members": [{"member": "Al₂SeTe₂ (Se–Al–Te–Al–Te from the bottom)", "note": "In r²SCAN+rVV10, r²SCAN, PBEsol and LDA another form lies lower. Its two polarities differ, and r²SCAN+rVV10's barrier back is 78 meV. In r²SCAN+rVV10, r²SCAN, PBEsol and LDA its energies are single points with 18×18 k-points, which is finer than in most cases. In PBEsol, PBEsol with spin–orbit coupling and LDA a gap is under 0.15 eV, or closed. So small a gap is rough, since the k-mesh and the smearing can move it by a few hundredths of an eV or more. Its own record lists a doubt.", "r²SCAN+rVV10": 0.408, "r²SCAN": 0.408, "PBEsol": 0.424, "LDA": 0.42}, {"member": "Al₂Te₃", "note": "In PBEsol and LDA its energies are single points with 18×18 k-points, which is finer than in most cases. Its own record lists a doubt.", "r²SCAN+rVV10": 0.422, "r²SCAN": 0.423, "PBEsol": 0.441, "LDA": 0.437}], "agreement": {"margin": 0.01, "all methods": {"on_each_member's_sign": {"agree": 2, "disagree": 0}, "on_each_pair's_order": {"agree": 1, "disagree": 0}}, "r²SCAN against r²SCAN+rVV10": {"on_each_member's_sign": {"agree": 2, "disagree": 0}, "on_each_pair's_order": {"agree": 1, "disagree": 0}, "mean_difference": 0.0005, "mean_absolute_difference_as_percent_of_the_mean_size": 0.1, "mean_absolute_difference_in_changes_between_members_as_percent_of_their_mean_size": 7.1}, "PBEsol against r²SCAN+rVV10": {"on_each_member's_sign": {"agree": 2, "disagree": 0}, "on_each_pair's_order": {"agree": 1, "disagree": 0}, "mean_difference": 0.0175, "mean_absolute_difference_as_percent_of_the_mean_size": 4.2, "mean_absolute_difference_in_changes_between_members_as_percent_of_their_mean_size": 21.4}, "LDA against r²SCAN+rVV10": {"on_each_member's_sign": {"agree": 2, "disagree": 0}, "on_each_pair's_order": {"agree": 1, "disagree": 0}, "mean_difference": 0.0135, "mean_absolute_difference_as_percent_of_the_mean_size": 3.3, "mean_absolute_difference_in_changes_between_members_as_percent_of_their_mean_size": 21.4}}}, {"quantity": "the gap, in eV", "methods_and_checks": ["Plane-wave PAW DFT in VASP, for free-standing layers with static nuclei, each in its method's own structure. Any values in HSE06 or the RPA are instead single points on the r²SCAN+rVV10 structures. Each layer's type of structure is assumed, and it may never have been made in that form. The cell is hexagonal, with 5 atoms. In the polar form the planes are stacked as AbBcA from the bottom, so that the lower metal is fourfold and the upper one sixfold, and reversal swaps those. The polar shift is the middle anion's height over the metals' mean. A metal counts as sixfold if its second distance to that anion is under 1.38 times its first, unless both metals' are over 1.3 times and they have slid over 0.3 of the lattice constant from the stacking AbCaB. The barrier is the top of the path over the polar form, with that form's lattice held. Polarisations, energies and gaps weren't checked against measurements. r²SCAN+rVV10's polar displacements are 21% off those measured in bulk crystals."], "members": [{"member": "Al₂SeTe₂ (Se–Al–Te–Al–Te from the bottom)", "note": "In r²SCAN+rVV10, r²SCAN, PBEsol and LDA another form lies lower. Its two polarities differ, and r²SCAN+rVV10's barrier back is 78 meV. In r²SCAN+rVV10, r²SCAN, PBEsol and LDA its energies are single points with 18×18 k-points, which is finer than in most cases. In PBEsol, PBEsol with spin–orbit coupling and LDA a gap is under 0.15 eV, or closed. So small a gap is rough, since the k-mesh and the smearing can move it by a few hundredths of an eV or more. Its own record lists a doubt.", "r²SCAN+rVV10": 0.543, "r²SCAN": 0.544, "PBEsol": 0.142, "PBEsol with spin–orbit coupling": 0.07, "LDA": 0.108, "HSE06": 0.758}, {"member": "Al₂Te₃", "note": "In PBEsol and LDA its energies are single points with 18×18 k-points, which is finer than in most cases. Its own record lists a doubt.", "r²SCAN+rVV10": 1.177, "r²SCAN": 1.219, "PBEsol": 0.841, "PBEsol with spin–orbit coupling": 0.766, "LDA": 0.801, "HSE06": 1.469}], "agreement": {"margin": 0.02, "all methods": {"on_each_member's_sign": {"agree": 2, "disagree": 0}, "on_each_pair's_order": {"agree": 1, "disagree": 0}}, "r²SCAN against r²SCAN+rVV10": {"on_each_member's_sign": {"agree": 2, "disagree": 0}, "on_each_pair's_order": {"agree": 1, "disagree": 0}, "mean_difference": 0.0215, "mean_absolute_difference_as_percent_of_the_mean_size": 2.5, "mean_absolute_difference_in_changes_between_members_as_percent_of_their_mean_size": 6.5}, "PBEsol against r²SCAN+rVV10": {"on_each_member's_sign": {"agree": 2, "disagree": 0}, "on_each_pair's_order": {"agree": 1, "disagree": 0}, "mean_difference": -0.369, "mean_absolute_difference_as_percent_of_the_mean_size": 42.8, "mean_absolute_difference_in_changes_between_members_as_percent_of_their_mean_size": 10.3}, "PBEsol with spin–orbit coupling against r²SCAN+rVV10": {"on_each_member's_sign": {"agree": 2, "disagree": 0}, "on_each_pair's_order": {"agree": 1, "disagree": 0}, "mean_difference": -0.442, "mean_absolute_difference_as_percent_of_the_mean_size": 51.4, "mean_absolute_difference_in_changes_between_members_as_percent_of_their_mean_size": 9.8}, "LDA against r²SCAN+rVV10": {"on_each_member's_sign": {"agree": 2, "disagree": 0}, "on_each_pair's_order": {"agree": 1, "disagree": 0}, "mean_difference": -0.406, "mean_absolute_difference_as_percent_of_the_mean_size": 47.2, "mean_absolute_difference_in_changes_between_members_as_percent_of_their_mean_size": 9.3}, "HSE06 against r²SCAN+rVV10": {"on_each_member's_sign": {"agree": 2, "disagree": 0}, "on_each_pair's_order": {"agree": 1, "disagree": 0}, "mean_difference": 0.254, "mean_absolute_difference_as_percent_of_the_mean_size": 29.5, "mean_absolute_difference_in_changes_between_members_as_percent_of_their_mean_size": 12.1}}}]}